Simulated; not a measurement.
{"formula": "Cs2PaI6", "space_group": "Fm-3m", "property": "electric field gradients and quadrupole couplings", "method": {"name": "r²SCAN+rVV10", "program": "dft", "known_error": "In our tests on 74 crystals, none a known magnet or with a U, 83 quadrupole couplings lay typically 10% from the measured ones, but small ones can be far off, and in four salts with nearly degenerate d orbitals Fe's Mössbauer splittings were mostly 1.6 to 3 times too large."}, "notes": ["The gradients are for atoms at rest. Vzz is the tensor's principal value of largest size. A coupling is the size of eQVzz/h, for the isotope's tabulated quadrupole moment Q (Stone, IAEA, INDC(NDS)-0833, 2021).", "Spin–orbit coupling is left out, which can move the gradients at and beside Pa and I. In our tests it moved some heavy elements' by next to nothing, and Bi's in Bi₂Se₃ by over half.", "The gradients are those of the magnetic state, whose order, uneven filling of the orbitals or slight distortion can give a site a gradient or an asymmetry that the structure's symmetry forbids. Where it makes a site's atoms differ, the largest is given. An NQR line leaves out the hyperfine field of that order, which would split it.", "The remaining notes are on the crystal's structure and ground state.", "Few compounds of Pa have been made, so a missing competing phase is likelier than usual.", "A partly filled 5f shell has several states in r²SCAN, and a calculation can end in one that is up to 0.1 eV per atom above the lowest, with another gap and another ranking of the magnetic orders.", "r²SCAN puts the filled 5f levels of protactinium too high and the empty ones too low, so the real gap may be much wider than r²SCAN's, as it was by 1.5 to 2 eV in our tests of three dioxides.", "With spin–orbit coupling a gap in r²SCAN+rVV10 is usually too narrow, so it needn't be nearer the real one than the gap without.", "r²SCAN+rVV10 can choose the wrong magnetic order, or give one to a crystal that really has none."], "caution": "The crystal's structure or ground state is in some doubt; see the notes after the results.", "values": {"sites": {"Cs": {"Vzz_1e21_V_per_m2": 0.0}, "Pa": {"Vzz_1e21_V_per_m2": 0.0}, "I": {"Vzz_1e21_V_per_m2": 6.18, "asymmetry": 0.0, "Vzz_axis": "along ⟨100⟩ (towards a neighbouring Pa)", "isotope": "127I", "quadrupole_coupling_size_MHz": 103, "highest_NQR_line_MHz": 30.9}}}, "structure": {"cell": {"a": 11.873}, "sites": [["Cs", "8c", 0.25, 0.25, 0.25], ["Pa", "4a", 0, 0, 0], ["I", "24e", 0.2544, 0, 0]], "relaxed_in": "r²SCAN+rVV10", "starting_structure": "a calculated one from the Open Quantum Materials Database"}, "ground_state": {"method": "r²SCAN+rVV10", "program": "dft", "energy_above_hull_meV_per_atom": 0, "magnetic_order": "antiferromagnetic"}, "notes_on_the_results": {"notes": ["Among the atoms of I, Vzz lies along 3 different directions.", "By Löwdin's projections, I's p orbital along the axis of Vzz holds 1.69 electrons, and the two across it 1.78 each on average. These counts move charge from anions to cations, so they compare only between sites with like neighbours, and to about 0.03 electron. In our tests an imbalance of under 0.2 electron followed the gradient poorly.", "The remaining notes are on the crystal's structure and ground state.", "The ground state's moments on protactinium are the spins alone, without the orbital moments that spin–orbit coupling brings. The real moments on protactinium, and their order, may be quite different, or they may vanish.", "The spins lie 8.4 Å or more apart and hardly couple, so they would be paramagnetic at all but the lowest temperatures.", "The ground state's band edges weren't searched for again with spin–orbit coupling, so its gap with that may be too wide."]}, "run_times": {"this_property": ["r²SCAN+rVV10 single point with electric field gradients (18 atoms, 64 k-points, spin-polarised): 43 s on 16 vCPUs (AMD EPYC).", "r²SCAN+rVV10 single point (18 atoms, 64 k-points, spin-polarised): 2.2 min on 16 vCPUs (Intel Xeon).", "Together these used 46 vCPU-minutes."]}}